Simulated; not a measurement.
{"formula": "Ag7Au", "space_group": "Fm-3m", "property": "optical response and colour of a metal", "method": {"name": "r²SCAN", "program": "dft", "known_error": "In our tests on 21 metals, its reflectance near 633 nm missed the measured one by 4 percentage points in the median, but by 19 to 28 in copper, TiN and AuAl₂, and in an earlier test by 38 in VN."}, "notes": ["The spectrum is that of independent particles, without local fields or spin–orbit coupling. The free electrons' damping isn't calculated, but taken as 0.1 eV. The transitions between bands are smeared by 0.1 eV, and their lifetimes, which would smooth peaks and dips, are left out.", "A reflectance is a flat surface's at normal incidence, and the colour is that of its mirror reflection in daylight. They and ε are means over polarisations. The film is free-standing and has that mean ε, and the sunlight is AM1.5G. The sphere is far smaller than the wavelength, and a value for a range is a mean over photon energy.", "r²SCAN puts the filled d bands of Ag too high, so any transitions from them begin too low, in a true metal by some tenths of an eV.", "The lowest plasmon is taken as the first energy at which ε₁ rises through zero with an ε₂ under 2, or under 5 if that zero is sharp."], "structure": {"cell": {"a": 8.211}, "sites": [["Ag", "4a", 0, 0, 0], ["Ag", "24d", 0, 0.25, 0.25], ["Au", "4b", 0.5, 0.5, 0.5]], "relaxed_in": "r²SCAN", "starting_structure": "a calculated one from the Alexandria database"}, "values": {"unscreened_plasma_energy_of_free_electrons_eV": 8.7, "lowest_plasmon_eV": null, "interband_onset_eV": null, "reflectance_percent": {"450 nm": 86, "550 nm": 96, "633 nm": 96, "650 nm": 96}, "permittivity_at_633_nm": {"ε1": -17, "ε2": 1.4}, "interband_ε2": {"0.5 eV": 27, "0.75 eV": 6.4, "1 eV": 2.7, "1.25 eV": 1.4, "1.5 eV": 0.79, "2 eV": 0.34, "3 eV": 2.7, "5 eV": 4.3}, "plasmonic_quality_−ε1/ε2_at_633_nm": 12, "colour_CIELAB": {"L*": 98, "a*": -5, "b*": 11, "C*": 12}, "sunlight_absorbed_by_an_opaque_piece_percent": 9, "daylight_through_a_10_nm_film_percent": 61, "absorption_of_a_small_sphere_in_water_um2_per_um3": {"400 to 700 nm": 51, "700 to 1350 nm": 0.45}, "mean_interband_ε2_from_800_to_2500_nm": 5.0}, "ground_state": {"method": "r²SCAN", "program": "dft", "energy_above_hull_meV_per_atom": 1, "magnetic_order": "none"}, "notes_on_the_results": {"notes": ["The mean ε₁ first rises through zero at 3.79 eV, but with an ε₂ of 4.6 that is too damped to count as a plasmon. With such a loss a zero counts only if its width is under a fifth of its energy, and this one's width is more than that energy. The mean ε has no plasmon up to 23 eV.", "Up to 8 eV, the mean ε₂ of the transitions between bands has a local peak of 5.4 at 4.2 eV. It is already over 1 at 0.3 eV, the lowest energy that is looked at, so no onset is given. But it falls under 1 higher up. Counting only energies below 5 eV, it stays there longest from 1.39 eV, and that stretch ends at 2.85 eV.", "Between 0.5 and 5 eV, a small sphere of it in water absorbs with its most prominent peak at 2.77 eV, where its cross-section for each volume is 380 μm² per μm³ and ε is −3.6 + 0.78i. The sphere's plasmon needs ε₁ near −3.5 and a small ε₂."]}, "run_times": {"this_property": ["r²SCAN single point with independent-particle optics (8 atoms, 432 k-points, 120 bands, k·p interpolation between the k-points): 43 s on 4 vCPUs (AMD EPYC)."]}}